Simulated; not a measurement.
{"title": "Si in place of As, by its depth in GaAs(001)-β2(2×4)", "sort": "surface segregation", "process": "epitaxy on GaAs from the vapour, or its doping, pretreatment or contamination", "equation": "Si (deep) + As (shallow) → Si (shallow) + As (deep)", "surface": "GaAs(001)-β2(2×4): two As dimers on top and one in a trench. It is clean.", "series": [{"series": "surface segregation, as its sublattice changes (dopant: Si; crystal: GaAs; face: (001)-β2(2×4); cover: none)", "what_changes": "its sublattice", "here": "anion sites"}, {"series": "surface segregation, as the dopant changes (its sublattice: anion sites; crystal: GaAs; face: (001)-β2(2×4); cover: none)", "what_changes": "the dopant", "here": "Si"}, {"series": "surface segregation, as the face changes (dopant: Si; its sublattice: anion sites; crystal: GaAs; cover: none)", "what_changes": "the face", "here": "(001)-β2(2×4)"}], "method": {"slab": "The slab has 11 atomic layers, and was built at the bulk's r²SCAN+rVV10 lattice constants. Its lowest two layers are held, as is the underside's ending of H on three dangling bonds in four. The top's reconstruction and cover were chosen, and weren't tested against others. The dopant was relaxed from the lattice's sites, and from those with four neighbours in the lattice also with one bond stretched. No other form, such as an interstitial, was searched for. For this record DFT relaxed all but the 56 held atoms of the slab's 188 (Ga₇₆SiAs₈₇H₂₄), in a periodic cell of 15.97 by 15.97 Å at 90° (2.55 nm²) that is 27.5 Å high.", "dft": "Plane-wave PAW DFT in our DFT code, with a cutoff of 510 eV (around which the plane waves fade out), the single k-point (0.25, 0.25), Gaussian smearing of 0.02 eV and a dipole correction. Structures were converged on r²SCAN+rVV10's own forces, to 0.03 eV/Å unless a doubt says otherwise, by our optimiser, in which a learned potential only chooses the next point. Each energy is then a single point with a search for lower electronic states, magnetic ones included. The values in HSE06-D3(BJ), rev-vdW-DF2, RPBE and ωB97M-V are such single points on r²SCAN+rVV10's structures, and not those methods' own minima or saddles. RPBE has no dispersion term, so can put a state that dispersion binds, as it does a large adsorbed molecule, far too high.", "search": "Each slab was relaxed by DFT from the built lattice, with no search for rebuilt forms, so a lower form may exist.", "warnings": "The optimiser's points go through the program's interface for dynamics, which can warn of a trajectory's energy whenever the search jumps to an unrelated structure. A real change of electronic state at a given structure shows against its single point, and is then listed as a doubt."}, "known_errors": ["This sort of step missed our check against measurements. Against 6 measured segregation enthalpies on Si(001) and Ge(001), r²SCAN+rVV10 was off by 0.29 eV on average (53% of their mean size), and too low in 4. On the same structures the error was 0.30 eV (53%) in HSE06-D3(BJ), 0.26 eV (47%) in rev-vdW-DF2, 0.28 eV (51%) in RPBE. Of 9 differences over 0.3 eV between those cases, r²SCAN+rVV10 had the right sign in 8, and was off by 0.39 eV (72%) on average. The references are all one laboratory's, from growth that may not have reached equilibrium, and no compound was checked.", "On our structures, mostly of non-metals, VASP's single points repeated 133 of r²SCAN+rVV10's barriers to 0.008 eV on average (1% of their mean size), and 159 reaction energies to 0.012 eV (1%). A finer k-mesh moved such values by under 0.01 eV on average (under 1%), and by 0.17 eV at most.", "Segregation energies can depend more on the k-mesh than that average, where the dopant gives a carrier. A dopant can also give its carrier to the surface's own states, and its energy then needn't have levelled off by the deep reference's layer.", "Energies are electronic ones, extrapolated to no smearing, with no zero-point, thermal or entropy terms and no spin–orbit coupling. They hold for this slab and coverage, and the slab's size wasn't varied for this case."], "doubts": ["Some of these results are doubtful; see the notes after them."], "values": [{"quantity": "segregation energy to the top atomic layer", "definition": "The neutral slab's energy with the Si atom there, less that with it in the seventh atomic layer, so it's negative where the shallower site is favoured. There is one Si atom to 255 Å² of the face, so neither state is the dilute bulk's. Where a layer has several such sites, the lowest counts. A state whose carrier was spread out was also relaxed from the structure and moments of one in which it's trapped.", "eV": {"r²SCAN+rVV10": -0.2, "HSE06-D3(BJ)": -0.51, "rev-vdW-DF2": 0.06, "RPBE": 0.02}, "agreement": "The slab's 3 methods with dispersion disagree on the sign, and span 0.57 eV, or 285% of r²SCAN+rVV10's value."}, {"quantity": "segregation energy to the third atomic layer (a fourfold site)", "definition": "As for the value before, at this site.", "eV": {"r²SCAN+rVV10": -0.24, "HSE06-D3(BJ)": -0.46, "rev-vdW-DF2": 0.02, "RPBE": -0.02}, "agreement": "The slab's 3 methods with dispersion lie on both sides of zero, and span 0.48 eV, or 200% of r²SCAN+rVV10's value."}, {"quantity": "segregation energy to the third atomic layer (a threefold site next to one anion)", "definition": "As for the value before, at this site.", "eV": {"r²SCAN+rVV10": -0.32, "HSE06-D3(BJ)": -0.64, "rev-vdW-DF2": -0.02, "RPBE": -0.05}, "agreement": "The slab's 3 methods with dispersion agree on the sign, and span 0.62 eV, or 194% of r²SCAN+rVV10's value. RPBE, without dispersion, has the same sign as r²SCAN+rVV10."}, {"quantity": "segregation energy to the fifth atomic layer", "definition": "As for the value before, at this site.", "eV": {"r²SCAN+rVV10": 0.01, "HSE06-D3(BJ)": -0.01, "rev-vdW-DF2": 0.04, "RPBE": 0.05}, "agreement": "The slab's 3 methods with dispersion lie on both sides of zero, and span 0.05 eV."}], "notes": ["HSE06-D3(BJ)'s values are less sure, since the program warned of the state “Si in the fifth atomic layer” and the state “Si in the seventh atomic layer” (gap may close)."], "states": {"about": "All of these are r²SCAN+rVV10's, unless a key names another method. An atom's number is its place in the cell, and a bonded neighbour is any atom within about 1.3 times the sum of the covalent radii, which at a saddle can be a mere contact. Bader's charges are left out where their basins were doubtful, and on a slab with covalent bonds between like atoms, where their signs can mislead. Löwdin's are on another scale, and are too positive by the electrons that their orbitals miss, as their mean shows. Atoms' moments are Hirshfeld's. A slab's gap and edges are those of the whole thin slab at its k-points, surface states and underside included, so they aren't the material's own. Those points omit Γ, so they can overstate even the slab's gap, and serve only to compare states. The dipole is the whole cell's, and is positive where its positive end is on top.", "each": [{"state": "Si in the top atomic layer", "formula": "Ga₇₆SiAs₈₇H₂₄", "forms_relaxed_by_dft": 2, "bonded_neighbours_Å": {"Si4": "Ga14 2.36, Ga13 2.44, As6 2.41"}, "loewdin_charges_e": {"Si4": 0.12, "mean of all atoms": 0.03}, "moments_muB": {"cell": 1.0, "Si4": 0.61}, "gap_eV": {"r²SCAN+rVV10": 1.08, "HSE06-D3(BJ)": 1.44}, "band_edges_from_the_vacuum_eV": {"r²SCAN+rVV10": {"highest_filled": -5.33, "lowest_empty": -4.25}, "HSE06-D3(BJ)": {"highest_filled": -5.53, "lowest_empty": -4.09}}, "dipole_e_Å": -0.77, "positions_Å": "Si4 7.96 6.91 20.99; As6 8.01 9.30 21.27; Ga13 5.98 6.17 19.77; Ga14 9.60 6.08 19.49"}, {"state": "Si in the third atomic layer (a fourfold site)", "formula": "Ga₇₆SiAs₈₇H₂₄", "forms_relaxed_by_dft": 8, "bonded_neighbours_Å": {"Si27": "Ga11 2.39, Ga14 2.39, Ga44 2.41, Ga43 2.43"}, "loewdin_charges_e": {"Si27": -0.06, "mean of all atoms": 0.03}, "moments_muB": {"cell": 1.0, "As28": 0.57}, "gap_eV": {"r²SCAN+rVV10": 0.39, "HSE06-D3(BJ)": 0.79}, "band_edges_from_the_vacuum_eV": {"r²SCAN+rVV10": {"highest_filled": -5.41, "lowest_empty": -5.01}, "HSE06-D3(BJ)": {"highest_filled": -5.61, "lowest_empty": -4.82}}, "dipole_e_Å": -0.88, "positions_Å": "Ga11 9.46 1.90 19.53; Ga14 9.48 6.10 19.49; Si27 10.02 3.98 18.50; Ga43 8.08 3.99 17.04; Ga44 11.91 3.90 17.01"}, {"state": "Si in the third atomic layer (a threefold site next to one anion)", "formula": "Ga₇₆SiAs₈₇H₂₄", "forms_relaxed_by_dft": 2, "bonded_neighbours_Å": {"Si28": "Ga41 2.41, Ga44 2.41, As24 2.42"}, "loewdin_charges_e": {"Si28": 0.08, "mean of all atoms": 0.03}, "moments_muB": {"cell": 1.0, "Si28": 0.63}, "gap_eV": {"r²SCAN+rVV10": 1.3, "HSE06-D3(BJ)": 1.6}, "band_edges_from_the_vacuum_eV": {"r²SCAN+rVV10": {"highest_filled": -5.2, "lowest_empty": -3.9}, "HSE06-D3(BJ)": {"highest_filled": -5.34, "lowest_empty": -3.74}}, "dipole_e_Å": -0.78, "positions_Å": "As24 14.06 0.65 18.44; Si28 14.05 3.06 18.22; Ga41 15.97 3.89 17.03; Ga44 12.13 3.89 17.02"}, {"state": "Si in the fifth atomic layer", "formula": "Ga₇₆SiAs₈₇H₂₄", "forms_relaxed_by_dft": 9, "bonded_neighbours_Å": {"Si60": "Ga76 2.38, Ga48 2.40, Ga44 2.41, Ga75 2.42"}, "loewdin_charges_e": {"Si60": -0.04, "mean of all atoms": 0.03}, "moments_muB": {"cell": 1.0}, "gap_eV": {"r²SCAN+rVV10": 0.04, "HSE06-D3(BJ)": 0.09}, "dipole_e_Å": -1.11, "positions_Å": "Ga44 12.21 3.94 16.95; Ga48 12.28 8.04 16.79; Si60 12.13 5.95 15.63; Ga75 10.17 5.97 14.20; Ga76 13.97 5.93 14.13"}, {"state": "Si in the seventh atomic layer", "formula": "Ga₇₆SiAs₈₇H₂₄", "forms_relaxed_by_dft": 13, "bonded_neighbours_Å": {"Si94": "Ga111 2.37, Ga78 2.37, Ga74 2.37, Ga110 2.38"}, "loewdin_charges_e": {"Si94": -0.04, "mean of all atoms": 0.03}, "moments_muB": {"cell": 1.0}, "gap_eV": {"r²SCAN+rVV10": 0.05, "HSE06-D3(BJ)": 0.13}, "band_edges_from_the_vacuum_eV": {"HSE06-D3(BJ)": {"highest_filled": -5.66, "lowest_empty": -5.53}}, "dipole_e_Å": -1.08, "positions_Å": "Ga74 6.04 6.02 13.99; Ga78 6.04 9.96 13.99; Si94 6.07 7.99 12.67; Ga110 4.12 7.97 11.30; Ga111 7.97 7.97 11.26"}]}, "notes_on_the_results": {"doubts": ["In the deep reference the dopant's carrier is spread out, while with the dopant in some shallower sites it's trapped on one other atom. Those values include that trapping, which a hybrid tends to favour.", "In at least one state a carrier lies partly on the slab's held underside, so the energies may differ from a thick crystal's."]}, "run_times": ["r²SCAN+rVV10 relaxation in our DFT code, with the learned potential PET-MAD choosing the steps, 34 runs (188 atoms): 787 to 11,403 s each on 32 vCPUs (AMD EPYC, Intel Xeon).", "r²SCAN+rVV10 single point in our DFT code, with a search for lower electronic states, 34 runs (188 atoms): 262 to 1,035 s each on 32 vCPUs (AMD EPYC, AMD EPYC 9755, Intel Xeon).", "rev-vdW-DF2 single point in our DFT code, with a search for lower electronic states, 5 runs (188 atoms): 300 to 920 s each on 32 vCPUs (AMD EPYC, Intel Xeon).", "RPBE single point in our DFT code, with a search for lower electronic states, 5 runs (188 atoms): 288 to 807 s each on 32 vCPUs (AMD EPYC, Intel Xeon).", "HSE06-D3(BJ) single point in our DFT code, with a search for lower electronic states, 5 runs (188 atoms): 58 to 71 s each on one H100.", "ωB97M-V single point in our DFT code, with a search for lower electronic states (188 atoms): 187 s on one H100."]}